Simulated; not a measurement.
{"formula": "Ba6Hf5S16", "space_group": "I4/mmm", "property": "band gap", "method": {"name": "HSE06, without phonons or spin–orbit coupling, but for the values that name the coupling", "program": "dft", "known_error": "In our tests on 150 semiconductors to which it gave 1 to 4 eV, HSE06 missed the measured gap by 0.3 eV on average, and was up to about 1 eV too narrow in ionic ones."}, "notes": ["The change that spin–orbit coupling makes to the gap is from HSE06 made self-consistent with it.", "Coordinates of k are in the reciprocal axes of the conventional cell."], "structure": {"cell": {"a": 4.968, "c": 55.343}, "sites": [["Ba", "4e", 0, 0, 0.2821], ["Ba", "4e", 0, 0, 0.3672], ["Ba", "4e", 0, 0, 0.4555], ["Hf", "2a", 0, 0, 0], ["Hf", "4e", 0, 0, 0.0903], ["Hf", "4e", 0, 0, 0.1813], ["S", "4c", 0, 0.5, 0], ["S", "4e", 0, 0, 0.045], ["S", "4e", 0, 0, 0.135], ["S", "4e", 0, 0, 0.2261], ["S", "8g", 0, 0.5, 0.0897], ["S", "8g", 0, 0.5, 0.1788]], "relaxed_in": "r²SCAN+rVV10", "starting_structure": "a calculated one from the Materials Project"}, "values": {"band_gap_eV": 1.34, "gap_type": "indirect", "valence_top_at": "zone-boundary point k = (0.5, 0.5, 0.5)", "conduction_bottom_at": "Γ", "least_direct_gap_eV": 1.75, "least_direct_gap_at": "Γ", "band_gap_with_spin_orbit_eV": 1.32, "least_direct_gap_with_spin_orbit_eV": 1.64}, "ground_state": {"method": "r²SCAN+rVV10", "program": "dft", "energy_above_hull_meV_per_atom": 17, "band_gap_eV": 0.85, "band_gap_with_spin_orbit_eV": 0.83, "magnetic_order": "none"}, "run_times": {"this_property": ["HSE06 single point with band energies, 2 runs (27 atoms): 39 s (25 k-points, bands at 1 k-point) and 81 s (49 k-points, bands at 2 k-points) on 32 vCPUs (AMD EPYC).", "HSE06+SOC single point with band energies (27 atoms, 25 k-points, bands at 1 k-point): 26 min on 16 vCPUs (Intel Xeon).", "Together these used 8.0 vCPU-hours."]}}